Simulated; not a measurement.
{"material": "P4₁2₁2 Ti₅Si₄(001) on Pm-3m FeNi₃(100)", "family": "joints between two conductors", "design": {"substrate": "FeNi3", "film": "Ti5Si4", "fit": 1}, "method": "One abrupt interface between two stoichiometric slabs in vacuum, at 0 K, with the film strained to the substrate. Indices are on the axes of each space group's standard setting. Each crystal was relaxed beforehand in r²SCAN+rVV10 in VASP. The learned potential PET-MAD ranked its faces and endings, and with D3 chose the arrangement, and but for magnetic metals and some other magnets set the film's thinning and inner displacements and each slab's far face, which DFT holds as they are. r²SCAN+rVV10 in our DFT code (PAW, 480 eV, dipole correction) relaxed up to 6 Å on each side of the interface, and the same atoms of each slab alone, for up to three pairs of endings. The values are those of the pair with the highest work of separation less the cost of its two cuts, which is the potential's less what the bare slabs gain in DFT.", "check_against_measurements": {"summary": "The works were compared with published values for 30 pairs. The 6 pairs of solid elements, whose values rest on estimated surface energies, were 0.27 J/m² off (root mean square), but the 24 of a metal on a carbide, nitride or boride, mostly measured as liquid drops and then raised by 28% (the median by which the solid metals' calculated surface energies exceed their liquids' measured surface tensions), were 1.3 J/m² too high on average, and their differences hardly beat predicting none (1.15 against 1.26 J/m²). The work functions of 41 faces, nearly all of elements, were 0.31 eV off, and 0.11 eV too low on average. Works between other compounds, and the distance, are unchecked. About a fifth of the library was added after this comparison: most of its magnets, ordered alloys and semimetals, every crystal of over 24 atoms, and those with Pr, Nd or a noble gas.", "properties": {"work of separation": {"bar": "missed, with an error in a change of 1.18 J/m², against a bar of 0.45 and 1.44 for predicting no change", "least_change_taken_as_resolved": "1.45 J/m²"}, "contact potential": {"bar": "missed, with an error in a change of 0.41 eV, against a bar of 0.30 and 0.82 for predicting no change", "least_change_taken_as_resolved": "0.45 eV"}}}, "warnings": ["Only those faces of Ti₅Si₄ that have small cells were tried, so it may have one of lower energy.", "Nothing tests how far the two crystals would react in time, or whether this interface could be grown. Other faces, endings or oxygen contents can give very different values."], "substrate": {"formula": "FeNi3", "space_group": "Pm-3m", "lattice_lengths_A": [3.505, 3.505, 3.505], "face": "(100)", "cells_in_the_ending": 1, "outer_planes_before_relaxing": "Ni₂, FeNi at 1.8 Å", "on_the_relaxed_bare_face": "each element's outermost atom lies at a depth of 0.0 Å for Ni and 1.6 Å for Fe", "bare_work_function_eV": 4.78}, "film": {"formula": "Ti5Si4", "space_group": "P4_12_12", "lattice_lengths_A": [6.679, 6.679, 12.144], "face": "(001)", "cells_in_the_ending": 1, "outer_planes_before_relaxing": "Ti, Si₂ at 0.5 Å, Ti₂ at 1.1 Å, Si₂ at 1.8 Å", "on_the_relaxed_bare_face": "each element's outermost atom lies at a depth of 0.0 Å for Si and 0.2 Å for Ti", "note": "The lattice lengths are the unstrained crystal's, and the bare levels the strained film's.", "bare_work_function_eV": 4.41}, "fit": "1 cell of Ti₅Si₄(001) on 4 of FeNi₃(100), with [010] along [010], in 49.1 Å² and 100 atoms; the film is strained by +5.0% and +5.0% in the plane and −2.1% along its normal", "values": {"work_of_separation_J_per_m2": 4.6, "shortest_distance_across_A": 2.21, "contact_potential_eV": -0.37}, "standard_errors": {"work_of_separation_J_per_m2": 0.4, "contact_potential_eV": 0.38, "shortest_distance_across_A": 0.03}, "definitions": {"work_of_separation_J_per_m2": "The energy to part the interface into two relaxed slabs, with the film still strained.", "shortest_distance_across_A": "The shortest distance between an atom of the substrate and one of the film.", "contact_potential_eV": "The film's work function less the substrate's, on the bare faces that join.", "standard_errors": "Rough allowances for tied endings, a field in a slab, charge in r²SCAN's bands or a semimetal's gap on the k-mesh. They aren't statistical, and leave out the method's own error."}, "search": ["the learned potential PET-MAD, with D3's dispersion, relaxed 48 placings of 6 pairs of endings, and has a work of separation of 4.83 J/m² for this one", "FeNi₃ ends, before relaxing and in one cell of its face, in Ni₂, FeNi at 1.8 Å", "Ti₅Si₄ ends, before relaxing and in one cell of its face, in Ti, Si₂ at 0.5 Å, Ti₂ at 1.1 Å, Si₂ at 1.8 Å", "Ti₅Si₄ is chiral, and the search may have laid it in either hand", "the potential has no spin, and was given Cr in place of Fe", "in the search, ferromagnetic FeNi₃ kept its bulk's structure throughout"], "other_endings": ["in the same DFT with FeNi₃ ending in FeNi, Ni₂ at 1.8 Å, which ranks 0.62 J/m² behind: contact potential −0.43 eV and work of separation 4.03 J/m², with a bare work function of 4.84 eV for FeNi₃ and Si–Ni nearest across (its joined cell's furthest atom, of Si, moved 1.13 Å)", "in the same DFT with FeNi₃ ending in FeNi, Ni₂ at 1.8 Å and Ti₅Si₄ ending in Ti, Ti at 0.4 Å, Si₂ at 0.9 Å, Ti₂ at 1.5 Å, which ranks 0.84 J/m² behind: contact potential −1.12 eV and work of separation 3.80 J/m², with a bare work function of 4.84 eV for FeNi₃, a bare work function of 3.72 eV for Ti₅Si₄ and Si–Ni nearest across (its joined cell's furthest atom, of Ti, moved 1.21 Å; less sure, for a rearranged joined cell)", "another pair of endings ties with the first, in this ranking or in the potential's alone, so its values could have come first"], "bonding": "shortest distance across 2.21 Å (Si–Ni, the film's atom first); contacts within 1.17 times their covalent radii and 0.7 Å of both atoms' shortest: Si–Ni 32.6 per nm² at 2.21–2.58 Å, Ti–Ni 24.4 per nm² at 2.56–2.73 Å", "structure": {"cell_A": [[7.009, 0.0, 0.0], [0.0, 7.009, 0.0], [0.0, 0.0, 38.4]], "symbols": "Fe Ni Ni Ni Fe Ni Ni Ni Fe Ni Ni Ni Fe Ni Ni Ni Fe Ni Ni Ni Fe Ni Ni Ni Fe Ni Ni Ni Fe Ni Ni Ni Fe Ni Ni Ni Fe Ni Ni Ni Fe Ni Ni Ni Fe Ni Ni Ni Fe Ni Ni Ni Fe Ni Ni Ni Fe Ni Ni Ni Fe Ni Ni Ni Ti Ti Si Si Ti Ti Si Si Ti Ti Ti Si Si Ti Ti Si Si Ti Ti Ti Si Si Ti Ti Si Si Ti Ti Ti Si Si Ti Ti Si Si Ti", "substrate_atoms": 64, "positions_from_the_learned_potential_A": [[0.0, 0.0, 6.97], [1.75, 1.75, 6.97], [0.0, 1.75, 8.72], [1.75, 0.0, 8.72], [0.0, 0.0, 10.48], [1.75, 1.75, 10.48], [0.0, 1.75, 12.23], [1.75, 0.0, 12.23], [0.0, 0.0, 13.98], [1.75, 1.75, 13.98], [0.0, 1.75, 15.73], [1.75, 0.0, 15.73], [0.0, 0.0, 17.49], [1.75, 1.75, 17.49], [0.0, 1.75, 19.24], [1.75, 0.0, 19.24], [0.0, 3.5, 6.97], [1.75, 5.26, 6.97], [0.0, 5.26, 8.72], [1.75, 3.5, 8.72], [0.0, 3.5, 10.48], [1.75, 5.26, 10.48], [0.0, 5.26, 12.23], [1.75, 3.5, 12.23], [0.0, 3.5, 13.98], [1.75, 5.26, 13.98], [0.0, 5.26, 15.73], [1.75, 3.5, 15.73], [0.0, 3.5, 17.49], [1.75, 5.26, 17.49], [0.0, 5.26, 19.24], [1.75, 3.5, 19.24], [3.5, 0.0, 6.97], [5.26, 1.75, 6.97], [3.5, 1.75, 8.72], [5.26, 0.0, 8.72], [3.5, 0.0, 10.48], [5.26, 1.75, 10.48], [3.5, 1.75, 12.23], [5.26, 0.0, 12.23], [3.5, 0.0, 13.98], [5.26, 1.75, 13.98], [3.5, 1.75, 15.73], [5.26, 0.0, 15.73], [3.5, 0.0, 17.49], [5.26, 1.75, 17.49], [3.5, 1.75, 19.24], [5.26, 0.0, 19.24], [3.5, 3.5, 6.97], [5.26, 5.26, 6.97], [3.5, 5.26, 8.72], [5.26, 3.5, 8.72], [3.5, 3.5, 10.48], [5.26, 5.26, 10.48], [3.5, 5.26, 12.23], [5.26, 3.5, 12.23], [3.5, 3.5, 13.98], [5.26, 5.26, 13.98], [3.5, 5.26, 15.73], [5.26, 3.5, 15.73], [3.5, 3.5, 17.49], [5.26, 5.26, 17.49], [3.5, 5.26, 19.24], [5.26, 3.5, 19.24], [4.08, 6.5, 31.43], [6.58, 4.22, 30.85], [4.63, 1.95, 30.97], [1.59, 5.97, 30.64], [3.18, 4.02, 30.18], [6.58, 0.49, 30.07], [0.98, 2.6, 29.51], [5.07, 5.5, 29.35], [3.13, 0.51, 29.03], [5.36, 2.83, 28.64], [0.57, 5.05, 28.22], [2.76, 3.0, 27.88], [5.56, 0.17, 27.65], [0.57, 1.64, 27.17], [4.06, 5.09, 27.06], [2.04, 6.56, 26.61], [6.22, 3.7, 26.4], [4.13, 1.64, 26.03], [1.82, 3.9, 25.65], [6.55, 6.16, 25.28], [1.67, 1.32, 24.95], [4.54, 4.17, 24.68], [2.99, 6.12, 24.21], [6.58, 2.67, 23.96], [5.07, 0.63, 23.66], [0.88, 4.78, 23.44], [3.13, 2.62, 23.25], [0.64, 0.27, 22.95], [5.31, 5.24, 22.17], [3.45, 0.12, 21.81], [6.94, 3.6, 20.93], [5.33, 1.72, 21.28], [1.84, 5.29, 21.17], [3.61, 3.55, 20.83], [6.94, 6.92, 20.66], [1.7, 1.79, 21.03]], "relaxed_positions_A": [[0.0, 0.0, 6.97], [1.75, 1.75, 6.97], [0.0, 1.75, 8.72], [1.75, 0.0, 8.72], [0.0, 0.0, 10.48], [1.75, 1.75, 10.48], [0.0, 1.75, 12.23], [1.75, 0.0, 12.23], [0.0, 0.0, 13.98], [1.75, 1.75, 13.98], [0.0, 1.74, 15.73], [1.75, -0.01, 15.73], [-0.01, -0.02, 17.53], [1.77, 1.75, 17.46], [-0.01, 1.78, 19.2], [1.82, -0.03, 19.2], [0.0, 3.5, 6.97], [1.75, 5.26, 6.97], [0.0, 5.26, 8.72], [1.75, 3.5, 8.72], [0.0, 3.5, 10.48], [1.75, 5.26, 10.48], [0.0, 5.26, 12.23], [1.75, 3.5, 12.23], [0.0, 3.5, 13.98], [1.75, 5.26, 13.98], [0.01, 5.26, 15.73], [1.76, 3.5, 15.72], [0.0, 3.49, 17.47], [1.77, 5.24, 17.47], [-0.01, 5.18, 19.25], [1.76, 3.49, 19.26], [3.5, 0.0, 6.97], [5.26, 1.75, 6.97], [3.5, 1.75, 8.72], [5.26, 0.0, 8.72], [3.5, 0.0, 10.48], [5.26, 1.75, 10.48], [3.5, 1.75, 12.23], [5.26, 0.0, 12.23], [3.5, 0.0, 13.98], [5.26, 1.75, 13.98], [3.51, 1.75, 15.72], [5.26, -0.0, 15.73], [3.52, -0.01, 17.47], [5.25, 1.75, 17.47], [3.53, 1.72, 19.27], [5.19, -0.04, 19.28], [3.5, 3.5, 6.97], [5.26, 5.26, 6.97], [3.5, 5.26, 8.72], [5.26, 3.5, 8.72], [3.5, 3.5, 10.48], [5.26, 5.26, 10.48], [3.5, 5.26, 12.23], [5.26, 3.5, 12.23], [3.5, 3.5, 13.98], [5.26, 5.26, 13.98], [3.51, 5.25, 15.73], [5.25, 3.5, 15.73], [3.51, 3.49, 17.53], [5.25, 5.24, 17.47], [3.54, 5.25, 19.29], [5.28, 3.5, 19.28], [4.05, 6.56, 31.38], [6.55, 4.28, 30.79], [4.6, 2.02, 30.91], [1.56, 6.04, 30.59], [3.15, 4.09, 30.12], [6.55, 0.55, 30.02], [0.95, 2.67, 29.46], [5.04, 5.57, 29.3], [3.1, 0.58, 28.98], [5.32, 2.9, 28.59], [0.54, 5.11, 28.17], [2.73, 3.06, 27.83], [5.53, 0.24, 27.6], [0.54, 1.71, 27.12], [4.03, 5.15, 27.01], [2.01, 6.62, 26.56], [6.18, 3.77, 26.34], [4.1, 1.7, 25.98], [1.79, 3.96, 25.6], [6.45, 6.22, 25.26], [1.65, 1.38, 24.87], [4.51, 4.29, 24.64], [2.95, 6.23, 23.96], [6.52, 2.74, 23.92], [5.03, 0.69, 23.65], [0.81, 4.86, 23.45], [3.12, 2.77, 23.22], [0.49, 0.3, 22.93], [5.33, 5.23, 22.1], [3.58, -0.07, 21.09], [6.97, 3.54, 20.98], [5.32, 1.72, 21.32], [1.79, 5.26, 21.21], [3.59, 3.52, 20.83], [6.97, 6.94, 20.59], [1.74, 1.73, 21.12]], "largest_force_eV_per_A": 0.074}, "run_times": ["structure search with the learned potential PET-MAD and D3 (100 atoms): 215 s on 16 vCPUs (Intel Xeon).", "r²SCAN+rVV10 relaxation of a slab in our DFT code, 7 runs (36 to 100 atoms): 47 to 2,069 s each on 16 vCPUs (AMD EPYC, Intel Xeon).", "r²SCAN+rVV10 single point of a slab in our DFT code, 3 runs (100 atoms): 532 to 745 s each on 60 vCPUs (AMD EPYC, Intel Xeon).", "r²SCAN+rVV10 single point of a slab in our DFT code, 4 runs (36 to 64 atoms): 44 to 175 s each on 16 vCPUs (AMD EPYC, Intel Xeon)."]}